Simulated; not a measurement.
{"formula": "Ti4SnC2S", "space_group": "P-6m2", "property": "Mössbauer parameters", "of": {"nucleus": "119Sn"}, "method": {"name": "r²SCAN", "program": "dft", "known_error": "In our tests its isomer shifts missed 27 measured ones by 0.12 mm/s on average, and its splittings were typically a quarter off, and too large for tin(II)."}, "notes": ["The parameters are for atoms at rest. Velocities are for the γ ray of 23.87 keV. The splitting has the sign of eQVzz, for the excited level's tabulated quadrupole moment Q of −132 mb (Stone, IAEA, INDC(NDS)-0833, 2021).", "The isomer shift is against CaSnO₃ or SnO₂, from the density at the nucleus by a straight line that is fitted to the measured shifts of 27 sites. How well it ranks similar crystals hasn't been tested.", "Spin–orbit coupling is left out, which can move the gradients at and beside Sn. In our tests it moved some heavy elements' by next to nothing, and Bi's in Bi₂Se₃ by over half."], "structure": {"cell": {"a": 3.179, "c": 12.49}, "sites": [["Ti", "2g", 0, 0, 0.3647], ["Ti", "2h", "1/3", "2/3", 0.1857], ["Sn", "1a", 0, 0, 0], ["C", "2i", "2/3", "1/3", 0.273], ["S", "1d", "1/3", "2/3", 0.5]], "relaxed_in": "r²SCAN", "starting_structure": "a calculated one from the Open Quantum Materials Database"}, "values": {"sites": {"Sn": {"isomer_shift_mm_per_s": 2.05, "quadrupole_splitting_mm_per_s": 2.51, "Vzz_1e21_V_per_m2": -30.3, "asymmetry": 0, "Vzz_axis": "along c"}}}, "ground_state": {"method": "r²SCAN", "program": "dft", "energy_above_hull_meV_per_atom": 0, "magnetic_order": "none"}, "notes_on_the_results": {"notes": ["By Löwdin's projections, Sn's valence shell holds 1.46 s and 2.92 p electrons, of which the p orbital along the axis of Vzz holds 1.26 electrons, and the two across it 0.83 each on average. These counts move charge from anions to cations, so they compare only between sites with like neighbours, and to about 0.03 electron. In our tests such counts followed large changes of a gradient, but not always those of about 10%. In a few test crystals an s electron was worth about +3.6 mm/s of shift, and a p electron −0.4."]}, "run_times": {"this_property": ["r²SCAN single point with electric field gradients (8 atoms, 4,732 k-points): 17 s on 16 vCPUs (AMD EPYC).", "r²SCAN single point with electric field gradients (8 atoms, 2,000 k-points): 24 s on 4 vCPUs (AMD EPYC).", "r²SCAN single point (8 atoms, 1,024 k-points): 24 s on 4 vCPUs (AMD EPYC).", "Together these used 7.7 vCPU-minutes."]}}